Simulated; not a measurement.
{"case": "C in place of Si at the interface of NiSi(212) on Si(001)", "method": "The results below are calculated by density functional theory, and not measured. Each follows the name of its functional. The learned potential PET-MAD relaxed 281 starting structures. From its lowest, r²SCAN in our DFT code (PAW, 500 eV, Gaussian smearing of 0.1 eV) relaxed 21 to 0.02 eV/Å on a shifted 3×3 k-mesh, and gave the listed sites' values on 6×6. The slab has a dipole correction. Its two ends are held, at the distance that PET-MAD's relaxation or else the clean cell gave, unless r²SCAN's stress across it was over 0.3 GPa and so reset that. HSE06, also in our DFT code, ran on the whole cell at r²SCAN's structures. Its value is its difference from r²SCAN on 4×4, added to r²SCAN's. Taking that on 3×3 instead moves the energies and shifts that are given by up to 0.01 eV. For 3 of HSE06's sites our DFT code warned that a state with a gap or unpaired electrons might lie lower, which wasn't pursued. Band edges are the bulk crystal's in the same functional, placed in the cell by the potential at its atoms. For the lower density, only each region's lowest site, and any undistorted rival of a distorted one, were relaxed again by r²SCAN in a wider cell, with spin where they had it and values on 3×3. The meshes leave a change of under about 0.03 eV between the densities unresolved. A site has spin only where a moment is given. Nothing has spin–orbit coupling.", "check_against_measurements": "This method failed its check against measurements: r²SCAN missed 14 segregation and partition energies at silicides and germanides by 0.46 eV (root mean square), against 0.28 eV for guessing zero, though nearly all of those rest on one study each and about half weren't at equilibrium. Its shifts at the lowest site missed 22 measured changes in the effective barrier, mostly at unknown densities of dopant, by 0.26 eV, against 0.29 eV for guessing no change, and had the right sign for only 11 of the 15 that were 0.1 eV or more. No measurement tested the segregation energy from the semiconductor's interior, which site is lowest, the barriers themselves, or any value in HSE06 or at the lower density.", "numerical_checks": "In 24 cases at contacts, r²SCAN single points in VASP came within 0.08 eV of our DFT code's for one segregation energy each and any shift, and a finer k-mesh moved those by up to 0.04 eV. A longer search found no lower site for that energy but for a form of Se in Si that only a dense sheet can take. A slab thinner by a fifth moved four dopants' energies at one contact by up to 0.07 eV from the semiconductor's interior and 0.13 eV from the metal's.", "limits": "This is one ordered interface at 0 K, with one dopant atom in each cell. It has no steps, dislocations, vacancies, clusters or second phases, which can dominate a real sample, and nothing tests whether so much of the dopant would dissolve.", "interface": "Calculated figures here are r²SCAN's, unless another method is named. NiSi (MnP type, space group Pnma, with a = 5.11, b = 3.35 and c = 5.57 Å before straining) is laid with its (212) face on Si(001), and its [−1 0 1] direction along the semiconductor's [1 −1 0]. The semiconductor has r²SCAN's own lattice, and the contact is strained to fit it, by +2.0% along that direction and +0.2% across it, with a shear strain of 2.2%. That leaves it under a mean tension of 3.0 GPa, which a relaxed film lacks. That stress lowers a dopant's energy inside the contact by about 0.09 eV for each 5 Å³ that it adds, and does the opposite for one that shrinks the crystal. This orientation was picked because it fits a small cell, and needn't be the one in which a real film grows. The Si ends in a plane of 3 Si (a whole one has 4), with 1 bond between those atoms. The next plane has 1 Ni, and the one over it 4 Ni and 4 Si. At the interface, 1 Ni lies off the contact's own sites, and is counted with it. The bonds from the semiconductor to the contact, up to 1.2 times the sum of the covalent radii, are 10 Si–Ni of 2.25 to 2.44 Å and 2 Si–Si of 2.50 to 2.63 Å. The slab has 29 Å of the semiconductor under 17 Å of the contact. The contact's far face is held on the strained crystal's sites, and is bare. Hydrogen closes every bond of the semiconductor's far face. The learned potential PET-MAD searched over where each crystal ends and how the two lie, with single atoms of Ni and Si added or removed, and r²SCAN relaxed 10 of its lowest structures. The lowest of those was taken. Short anneals with that potential then found no lower arrangement of the same atoms. The search may have missed a lower structure, and kept only abrupt ones, so any mixing or further reaction of the two crystals is left out. The structure wasn't compared with a measured one.", "definitions": "The segregation energy is that of the cell with C on the lowest site found at the interface, less that with it on the lowest found in one side's interior, both in place of Si. It is negative where the dopant prefers the interface, which reaches from about 3.4 Å under the boundary to 3.8 Å over it. The boundary is the height at which Si, below, meets NiSi. The energies in sites count from that lowest site at the interface. Every cell is neutral and has one dopant, so in an interior too the dopants form a sheet. Its carriers can pass to the other side, 1 to 2 nm away, so that reference isn't a bulk crystal's at a set Fermi level. The shift is the doped cell's barrier for electrons less the clean cell's, from the electrostatic potential at the deep atoms of each side, so that it includes any band bending in the first 1 to 2 nm. The barrier for holes changes by as much the other way. A barrier lies between the Fermi level and a band edge of bulk Si, and is negative where the Fermi level is in that band. C was also tried in place of Ni or as an interstitial, with DFT only where the potential put that near the lowest. Sites that replace different atoms are compared at the chemical potentials that the crystals Si and NiSi set.", "warnings": ["In r²SCAN the fit leaves NiSi under a mean tension of 3.0 GPa, which can move a misfitting dopant's energy there by tenths of an eV from a relaxed film's.", "Some of these results are doubtful; see the notes after them."], "dopant_density_in_1e14_per_cm2": 1.69, "segregation_energy_eV": {"from the interior of Si": {"r2SCAN": -0.33, "HSE06": -0.34}, "from the interior of NiSi": {"r2SCAN": -2.29, "HSE06": -2.65}}, "electron_barrier_shift_eV": {"r2SCAN": -0.01, "HSE06": -0.01}, "lowest_site_at_the_interface": {"relaxed_in": "r2SCAN", "place": "the third atomic layer of Si", "sort": "in place of Si", "height_over_the_boundary_A": -2.8, "neighbours": "4 Si at 1.96 to 2.02 Å", "replaces_atom": 88}, "partition_energy_eV": {"inside NiSi less inside Si": {"r2SCAN": 1.96, "HSE06": 2.31}}, "barriers_eV": {"r2SCAN": {"clean": {"for electrons": 0.57, "for holes": 0.21}, "doped": {"for electrons": 0.56, "for holes": 0.22}}, "HSE06": {"clean": {"for electrons": 0.75, "for holes": 0.4}, "doped": {"for electrons": 0.74, "for holes": 0.41}}}, "at_a_lower_density_in_r2SCAN": {"dopant_density_in_1e14_per_cm2": 0.56, "segregation_energy_eV": {"from the interior of Si": -0.31, "from the interior of NiSi": -2.32}, "electron_barrier_shift_eV": -0.01, "neighbours_at_the_interface": "4 Si at 1.97 to 2.03 Å"}, "over_all_sorts_of_site_in_r2SCAN": {"lowest_sort": {"at the interface": "in place of Si", "inside Si": "in place of Si", "inside NiSi": "in place of Ni"}, "segregation_energy_eV": {"from the interior of Si": -0.33, "from the interior of NiSi": -0.82}, "electron_barrier_shift_eV": -0.01}, "sites": [{"relaxed_in": "r2SCAN", "place": "the interior of Si", "sort": "in place of Si", "height_over_the_boundary_A": -15.0, "neighbours": "4 Si at 2.00 to 2.03 Å", "replaces_atom": 43, "counts_as_the_interface": false, "energy_eV": {"r2SCAN": 0.33, "HSE06": 0.34}}, {"relaxed_in": "r2SCAN", "place": "the seventh atomic layer of Si", "sort": "in place of Si", "height_over_the_boundary_A": -8.2, "neighbours": "4 Si at 2.00 to 2.03 Å", "replaces_atom": 66, "counts_as_the_interface": false, "energy_eV": {"r2SCAN": 0.23}}, {"relaxed_in": "r2SCAN", "place": "the third atomic layer of Si", "sort": "in place of Si", "height_over_the_boundary_A": -2.9, "neighbours": "4 Si at 1.97 to 2.02 Å", "replaces_atom": 93, "counts_as_the_interface": true, "energy_eV": {"r2SCAN": 0.19}, "electron_barrier_shift_eV": {"r2SCAN": -0.11}}, {"relaxed_in": "r2SCAN", "place": "the third atomic layer of Si", "sort": "in place of Si", "height_over_the_boundary_A": -2.8, "neighbours": "4 Si at 1.96 to 2.02 Å", "replaces_atom": 88, "counts_as_the_interface": true, "energy_eV": {"r2SCAN": 0.0, "HSE06": 0.0}, "electron_barrier_shift_eV": {"r2SCAN": -0.01, "HSE06": -0.01}}, {"relaxed_in": "r2SCAN", "place": "the third atomic layer of Si", "sort": "in place of Si", "height_over_the_boundary_A": -2.8, "neighbours": "4 Si at 1.98 to 2.06 Å", "replaces_atom": 84, "counts_as_the_interface": true, "energy_eV": {"r2SCAN": 0.17}, "electron_barrier_shift_eV": {"r2SCAN": 0.01}}, {"relaxed_in": "r2SCAN", "place": "the interface", "sort": "as an interstitial", "height_over_the_boundary_A": -1.9, "neighbours": "4 Si at 1.85 to 2.00 Å", "largest_move_of_another_atom_A": 0.9, "counts_as_the_interface": true, "energy_eV": {"r2SCAN": 0.15}, "electron_barrier_shift_eV": {"r2SCAN": 0.07}}, {"relaxed_in": "r2SCAN", "place": "the second atomic layer of Si", "sort": "in place of Si", "height_over_the_boundary_A": -1.5, "neighbours": "4 Si at 1.97 to 2.06 Å", "replaces_atom": 80, "counts_as_the_interface": true, "energy_eV": {"r2SCAN": 0.19}, "electron_barrier_shift_eV": {"r2SCAN": 0.01}}, {"relaxed_in": "r2SCAN", "place": "the first atomic layer of Si", "sort": "in place of Si", "height_over_the_boundary_A": -0.3, "neighbours": "3 Si at 1.91 to 1.96 Å and 2 Ni at 2.06 to 2.28 Å", "replaces_atom": 90, "counts_as_the_interface": true, "energy_eV": {"r2SCAN": 0.39}, "electron_barrier_shift_eV": {"r2SCAN": 0.02}}, {"relaxed_in": "r2SCAN", "place": "the interior of NiSi", "sort": "in place of Si", "height_over_the_boundary_A": 7.8, "neighbours": "5 Ni at 1.93 to 2.11 Å", "replaces_atom": 134, "counts_as_the_interface": false, "energy_eV": {"r2SCAN": 2.32}}, {"relaxed_in": "r2SCAN", "place": "the interior of NiSi", "sort": "in place of Ni", "height_over_the_boundary_A": 9.5, "neighbours": "4 Si at 1.88 to 2.09 Å and 1 Ni at 2.03 Å", "replaces_atom": 139, "moved_off_that_site_A": 1.0, "largest_move_of_another_atom_A": 0.6, "counts_as_the_interface": false, "energy_eV": {"r2SCAN": 0.82}}, {"relaxed_in": "r2SCAN", "place": "the interior of NiSi", "sort": "in place of Si", "height_over_the_boundary_A": 9.5, "neighbours": "5 Ni at 1.93 to 2.11 Å", "replaces_atom": 144, "counts_as_the_interface": false, "energy_eV": {"r2SCAN": 2.29, "HSE06": 2.65}}], "change_in_an_electrons_potential_energy": {"about": "In r²SCAN, with the dopant on that lowest site: the median over the other atoms in slices of 4 Å, against the deep atoms of Si.", "height_over_the_boundary_A": [-29, -26, -22, -18, -14, -10, -5, -2, 2, 6, 10, 14, 16], "eV": [0.0, 0.0, 0.0, 0.0, 0.0, 0.0, 0.01, -0.02, 0.02, 0.01, 0.01, 0.01, 0.01]}, "structures": {"about": "Cartesian positions in Å, both relaxed in r²SCAN. The doped one has the lowest site at the interface, and began from PET-MAD's relaxed structure. Atoms count from 1.", "cell": [[-7.6993, 0.0, 0.0], [-3.8496, -7.6993, 0.0], [0.0, 0.0, 59.5363]], "boundary_z": 36.39, "held_atoms": [1, 2, 9, 10, 17, 18, 25, 26, 33, 34, 35, 36, 37, 38, 39, 40, 161, 164, 165, 166, 169, 170, 171, 172, 173, 174, 175, 176], "clean": ["Si -7.377 -7.694 7.873", "Si -7.724 -5.769 9.159", "Si -1.946 -1.920 10.518", "Si -5.757 -7.696 11.877", "Si -7.681 -3.847 13.237", "Si -7.682 -1.923 14.598", "Si -5.757 -5.773 15.958", "Si -5.755 -3.849 17.320", "Si -11.227 -7.695 7.873", "Si -3.875 -5.770 9.158", "Si -5.796 -1.920 10.518", "Si -9.607 -7.695 11.877", "Si -3.832 -3.847 13.237", "Si -3.833 -1.923 14.598", "Si -9.607 -5.773 15.959", "Si -9.605 -3.849 17.320", "Si -3.527 -3.844 7.874", "Si -3.876 -1.919 9.159", "Si -9.645 -5.771 10.518", "Si -9.607 -3.846 11.877", "Si -7.681 -7.697 13.238", "Si -7.682 -5.772 14.598", "Si -1.907 -1.924 15.959", "Si -5.755 -7.698 17.319", "Si -7.377 -3.844 7.873", "Si -7.725 -1.919 9.159", "Si -5.795 -5.770 10.518", "Si -5.757 -3.846 11.877", "Si -11.531 -7.697 13.238", "Si -3.833 -5.772 14.598", "Si -5.757 -1.924 15.959", "Si -9.605 -7.698 17.319", "H -5.904 -7.695 7.668", "H -7.946 -7.692 6.501", "H -9.753 -7.694 7.671", "H -4.094 -7.695 6.500", "H -4.093 -3.845 6.500", "H -2.054 -3.844 7.674", "H -5.904 -3.844 7.670", "H -7.947 -3.843 6.502", "Si -11.530 -7.699 18.680", "Si -3.829 -5.776 20.042", "Si -5.753 -1.924 21.401", "Si -9.601 -7.703 22.767", "Si -3.828 -3.851 24.120", "Si -3.823 -1.931 25.486", "Si -9.600 -5.771 26.834", "Si -9.601 -3.866 28.220", "Si -7.690 -7.689 29.552", "Si -7.680 -7.699 18.680", "Si -7.679 -5.776 20.042", "Si -1.903 -1.926 21.402", "Si -5.751 -7.702 22.764", "Si -7.676 -3.851 24.122", "Si -7.679 -1.932 25.491", "Si -5.747 -5.774 26.849", "Si -5.742 -3.851 28.215", "Si -11.513 -7.702 29.552", "Si -7.680 -3.850 18.682", "Si -7.678 -1.925 20.040", "Si -5.753 -5.776 21.403", "Si -5.752 -3.849 22.760", "Si -11.527 -7.705 24.128", "Si -3.828 -5.774 25.480", "Si -5.748 -1.931 26.844", "Si -9.601 -7.695 28.184", "Si -3.824 -3.864 29.592", "Si -3.830 -3.850 18.681", "Si -3.828 -1.925 20.041", "Si -9.603 -5.778 21.404", "Si -9.601 -3.852 22.761", "Si -7.674 -7.702 24.127", "Si -7.671 -5.774 25.483", "Si -1.904 -1.935 26.858", "Si -5.752 -7.701 28.208", "Si -7.667 -3.858 29.573", "Si -7.673 -5.781 30.939", "Si -1.893 -1.842 32.259", "Si -1.921 -0.033 33.807", "Si -7.725 -3.847 34.862", "Si -7.108 -1.966 36.238", "Si -3.838 -5.808 30.947", "Si -5.738 -1.946 32.276", "Si -5.728 -0.011 33.618", "Si -3.830 -3.608 34.994", "Si -3.823 -1.906 30.912", "Si -9.602 -5.762 32.290", "Si -1.951 -3.760 33.565", "Si -3.908 -0.290 35.123", "Si -8.212 -5.750 36.138", "Si -7.661 -1.921 30.914", "Si -5.762 -5.854 32.329", "Si -5.729 -3.911 33.626", "Si -11.432 -7.674 35.041", "Si -10.569 -6.046 36.576", "Ni -6.897 -5.367 38.033", "Ni -3.077 -3.878 37.142", "Ni -7.942 -7.591 37.491", "Ni -8.204 -1.398 38.311", "Si -5.873 -1.203 38.273", "Si -8.507 -3.631 37.724", "Si -5.280 -4.060 37.338", "Si -2.670 -1.709 37.620", "Ni -2.820 -0.669 39.616", "Ni -10.648 -6.893 38.771", "Ni -4.331 -2.768 39.102", "Ni -8.155 -4.220 39.983", "Si -5.847 -4.345 39.821", "Si -8.397 -6.486 39.433", "Si -5.206 -6.786 38.836", "Si -2.708 -4.663 39.238", "Ni -2.733 -3.526 41.203", "Ni -6.566 -2.107 40.350", "Ni -4.191 -5.724 40.759", "Ni -8.012 -7.115 41.625", "Si -5.729 -7.259 41.431", "Si -4.363 -1.663 41.088", "Si -1.151 -1.999 40.525", "Si -10.225 -7.557 40.921", "Ni -6.477 -4.987 41.985", "Ni -7.895 -0.906 42.393", "Si -8.768 -4.878 42.161", "Si -6.260 -2.751 42.542", "Ni -4.678 -2.037 36.473", "Ni -10.320 -6.427 42.876", "Ni -4.034 -2.349 43.256", "Si -1.755 -2.447 43.057", "Si -4.245 -4.582 42.702", "Ni -6.358 -1.612 44.496", "Ni -2.521 -0.196 43.626", "Ni -7.794 -3.798 44.019", "Ni -3.928 -5.229 44.879", "Si -9.342 -5.340 44.708", "Si -4.144 -7.473 44.362", "Si -4.798 -0.085 43.807", "Si -6.154 -5.657 44.156", "Ni -6.238 -4.529 46.114", "Ni -2.401 -3.083 45.249", "Ni -7.674 -6.712 45.652", "Ni -7.664 -0.444 46.541", "Si -5.388 -0.549 46.372", "Si -7.871 -2.681 45.988", "Si -4.686 -2.970 45.441", "Si -2.190 -0.852 45.811", "Ni -6.103 -7.425 47.774", "Ni -9.992 -5.993 46.878", "Ni -3.708 -1.890 47.295", "Ni -7.546 -3.368 48.157", "Si -5.256 -3.448 47.947", "Si -7.769 -5.586 47.597", "Si -4.566 -5.883 47.070", "Si -2.070 -3.748 47.424", "Ni -2.148 -2.631 49.382", "Ni -6.016 -1.234 48.583", "Ni -3.585 -4.796 48.889", "Ni -7.429 -6.209 49.739", "Si -5.136 -6.325 49.672", "Si -3.794 -0.761 49.282", "Si -0.596 -1.090 48.730", "Si -9.651 -6.663 49.068", "Ni -9.743 -5.500 51.006", "Ni -5.883 -4.088 50.078", "Ni -11.156 -7.694 50.548", "Ni -3.463 -1.415 51.402", "Si -1.179 -1.526 51.226", "Si -3.678 -3.651 50.865", "Si -8.166 -3.949 50.406", "Si -5.636 -1.890 50.810", "Ni -5.782 -0.709 52.641", "Ni -5.796 -6.973 51.775", "Ni -7.215 -2.888 52.171", "Ni -3.351 -4.323 53.036", "Si -8.767 -4.435 52.861", "Si -3.566 -6.560 52.499", "Si -8.080 -6.862 51.951", "Si -5.581 -4.737 52.312"], "doped": ["Si -7.377 -7.694 8.138", "Si -7.724 -5.769 9.424", "Si -1.946 -1.918 10.783", "Si -5.756 -7.693 12.143", "Si -7.681 -3.842 13.504", "Si -7.681 -1.917 14.865", "Si -5.756 -5.767 16.226", "Si -5.755 -3.841 17.586", "Si -11.227 -7.695 8.138", "Si -3.875 -5.770 9.423", "Si -5.796 -1.918 10.784", "Si -9.606 -7.692 12.143", "Si -3.831 -3.842 13.504", "Si -3.832 -1.917 14.865", "Si -9.606 -5.767 16.226", "Si -9.604 -3.841 17.585", "Si -3.527 -3.844 8.139", "Si -3.876 -1.919 9.424", "Si -9.645 -5.768 10.783", "Si -9.606 -3.843 12.143", "Si -7.681 -7.692 13.504", "Si -7.682 -5.767 14.865", "Si -1.907 -1.916 16.226", "Si -5.754 -7.691 17.589", "Si -7.377 -3.844 8.138", "Si -7.725 -1.919 9.424", "Si -5.794 -5.768 10.783", "Si -5.756 -3.843 12.143", "Si -11.530 -7.692 13.504", "Si -3.832 -5.767 14.865", "Si -5.756 -1.916 16.227", "Si -9.604 -7.690 17.589", "H -5.904 -7.695 7.933", "H -7.946 -7.692 6.766", "H -9.753 -7.694 7.936", "H -4.094 -7.695 6.765", "H -4.093 -3.845 6.765", "H -2.054 -3.844 7.939", "H -5.904 -3.844 7.935", "H -7.947 -3.843 6.767", "Si -11.529 -7.689 18.951", "Si -3.828 -5.762 20.311", "Si -5.752 -1.919 21.672", "Si -9.600 -7.692 23.028", "Si -3.819 -3.837 24.403", "Si -3.814 -1.902 25.757", "Si -9.597 -5.783 27.119", "Si -9.599 -3.850 28.461", "Si -7.683 -7.674 29.881", "Si -7.678 -7.690 18.951", "Si -7.677 -5.763 20.311", "Si -1.902 -1.917 21.669", "Si -5.750 -7.688 23.024", "Si -7.681 -3.836 24.405", "Si -7.685 -1.903 25.761", "Si -5.744 -5.769 27.104", "Si -5.742 -3.834 28.434", "Si -11.508 -7.683 29.879", "Si -7.679 -3.841 18.947", "Si -7.677 -1.917 20.309", "Si -5.752 -5.758 21.674", "Si -5.751 -3.836 23.045", "Si -11.526 -7.691 24.385", "Si -3.818 -5.773 25.750", "Si -5.747 -1.904 27.099", "Si -9.595 -7.708 28.496", "Si -3.834 -3.843 29.805", "Si -3.829 -3.841 18.946", "Si -3.828 -1.918 20.309", "Si -9.602 -5.764 21.672", "Si -9.600 -3.839 23.034", "Si -7.672 -7.688 24.384", "Si -7.676 -5.772 25.753", "Si -1.902 -1.892 27.143", "Si -5.747 -7.653 28.518", "Si -7.656 -3.843 29.788", "Si -7.711 -5.707 31.212", "Si -1.881 -2.117 32.620", "Si -1.924 -0.100 33.926", "Si -7.963 -3.868 34.821", "Si -7.127 -2.022 36.243", "Si -3.803 -5.728 31.218", "Si -5.735 -1.898 32.463", "Si -5.747 0.118 33.752", "Si -3.529 -3.687 34.929", "Si -3.776 -1.944 31.188", "Si -9.607 -5.444 32.634", "C -1.910 -3.742 33.717", "Si -3.914 -0.294 35.196", "Si -8.260 -5.776 36.153", "Si -7.693 -1.958 31.182", "Si -5.762 -5.846 32.516", "Si -5.701 -3.878 33.804", "Si -11.461 -7.685 35.150", "Si -10.604 -6.043 36.626", "Ni -6.906 -5.382 38.017", "Ni -3.069 -3.860 37.123", "Ni -7.969 -7.620 37.523", "Ni -8.211 -1.403 38.326", "Si -5.877 -1.233 38.270", "Si -8.502 -3.632 37.690", "Si -5.283 -4.087 37.320", "Si -2.678 -1.703 37.616", "Ni -2.824 -0.680 39.625", "Ni -10.645 -6.918 38.798", "Ni -4.331 -2.785 39.093", "Ni -8.159 -4.221 39.969", "Si -5.854 -4.354 39.805", "Si -8.397 -6.492 39.451", "Si -5.206 -6.798 38.844", "Si -2.708 -4.677 39.226", "Ni -2.732 -3.541 41.201", "Ni -6.569 -2.123 40.354", "Ni -4.199 -5.726 40.755", "Ni -8.008 -7.129 41.633", "Si -5.727 -7.267 41.435", "Si -4.365 -1.680 41.086", "Si -1.154 -2.008 40.532", "Si -10.223 -7.576 40.936", "Ni -6.477 -4.990 41.980", "Ni -7.898 -0.915 42.402", "Si -8.765 -4.887 42.156", "Si -6.261 -2.757 42.546", "Ni -4.693 -2.090 36.443", "Ni -10.322 -6.432 42.878", "Ni -4.035 -2.356 43.258", "Si -1.757 -2.458 43.057", "Si -4.246 -4.587 42.699", "Ni -6.359 -1.620 44.500", "Ni -2.521 -0.204 43.630", "Ni -7.794 -3.806 44.020", "Ni -3.929 -5.234 44.877", "Si -9.343 -5.346 44.708", "Si -4.146 -7.478 44.365", "Si -4.799 -0.092 43.811", "Si -6.155 -5.663 44.154", "Ni -6.238 -4.535 46.113", "Ni -2.402 -3.089 45.250", "Ni -7.674 -6.716 45.653", "Ni -7.663 -0.449 46.542", "Si -5.388 -0.554 46.374", "Si -7.871 -2.687 45.989", "Si -4.686 -2.976 45.443", "Si -2.190 -0.858 45.813", "Ni -6.103 -7.428 47.774", "Ni -9.991 -5.997 46.879", "Ni -3.708 -1.896 47.297", "Ni -7.547 -3.372 48.159", "Si -5.256 -3.452 47.947", "Si -7.769 -5.590 47.597", "Si -4.566 -5.887 47.069", "Si -2.069 -3.752 47.426", "Ni -2.147 -2.634 49.383", "Ni -6.016 -1.238 48.584", "Ni -3.585 -4.799 48.889", "Ni -7.429 -6.211 49.739", "Si -5.136 -6.327 49.672", "Si -3.793 -0.763 49.282", "Si -0.594 -1.093 48.731", "Si -9.650 -6.666 49.070", "Ni -9.743 -5.500 51.006", "Ni -5.883 -4.090 50.079", "Ni -11.155 -7.695 50.549", "Ni -3.463 -1.415 51.402", "Si -1.179 -1.526 51.226", "Si -3.678 -3.651 50.865", "Si -8.165 -3.950 50.407", "Si -5.636 -1.891 50.811", "Ni -5.782 -0.709 52.641", "Ni -5.796 -6.973 51.775", "Ni -7.215 -2.888 52.171", "Ni -3.351 -4.323 53.036", "Si -8.767 -4.435 52.861", "Si -3.566 -6.560 52.499", "Si -8.080 -6.862 51.951", "Si -5.581 -4.737 52.312"]}, "notes_on_the_results": {"warnings": ["Inside NiSi, r²SCAN puts C 1.47 eV lower in place of Ni, so the main value from there isn't counted from its lowest site."]}, "run_times": ["r²SCAN relaxation in our DFT code, 29 runs (176 to 177 atoms): 194 to 497 s each on 16 vCPUs (AMD EPYC).", "search of the dopant's sites with the learned potential PET-MAD (176 atoms): 535 s on 16 vCPUs (Intel Xeon).", "r²SCAN single point in our DFT code, 27 runs (2 to 177 atoms): 3 to 1,204 s each on 16 vCPUs (AMD EPYC).", "HSE06 single point in our DFT code, 4 runs (176 atoms): 469 to 1,401 s each on 60 vCPUs (AMD EPYC).", "HSE06 single point in our DFT code, 4 runs (176 atoms): 434 to 507 s each on 32 vCPUs (AMD EPYC).", "run in our DFT code that needed a larger machine, 4 runs (528 atoms): 556 to 1,097 s each on 32 vCPUs (AMD EPYC).", "r²SCAN relaxation in our DFT code, 4 runs (528 atoms): 635 to 2,311 s each on 60 vCPUs (AMD EPYC, Intel Xeon).", "r²SCAN single point in our DFT code, 4 runs (528 atoms): 433 to 1,152 s each on 60 vCPUs (Intel Xeon).", "r²SCAN band edges of a bulk crystal in our DFT code, 2 runs (2 atoms): 5 s each on 16 vCPUs (AMD EPYC).", "HSE06 band edges of a bulk crystal in our DFT code (2 atoms): 7 s on 16 vCPUs (AMD EPYC)."]}